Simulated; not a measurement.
{"property": "XPS core-level shifts at a defect", "host": "silicon", "formula": "Si", "space_group": "Fd-3m", "defect": "As on a site of Si next to Ga on a site of Si", "symbol": "As_Si–Ga_Si(0)", "charge": 0, "series": ["Core-level shifts of As in silicon", "Core-level shifts of Ga in silicon", "Core-level shifts of the host's atoms around a guest on a site of Si next to Ga on a site of Si in silicon"], "method": "Every value is calculated by DFT, and not measured, in the plane-wave PAW program VASP 6.6.1. The cell has 216 sites, on a lattice from r²SCAN in our DFT code, with one mean-value k-point, a cutoff of 410 eV, a finer grid for the density than usual and the PAW files As_GW, Ga_d_GW and Si_GW. The start is the lowest state of this charge in an earlier search of many sites, shapes and spins, in r²SCAN and HSE06. Its relaxation is in the meta-GGA r²SCAN, as a closed shell. That state's bonds, charges and core levels are used to choose at most three atoms, within 5.5 Å of the defect. On that structure, r²SCAN, the screened hybrid HSE06 and the GGA PBEsol give each one's binding energy as the difference of two total energies (ΔSCF), without and with a whole core hole. Its electron leaves the cell, the valence electrons relax, and the atoms and the other core electrons are held. The hole has no spin, and there is no spin–orbit coupling. Such an energy holds a constant of the PAW file, so only its shift is given, from a reference in the same supercell. Our own code aligns each cell with the perfect one by its far atoms' core levels, and takes out the potential of a charged defect's images, as Kumagai and Oba's point charges (Phys. Rev. B 89, 195205) in the crystal's calculated static permittivity. The warm-ups start from neutral atoms' density, which in a charged cell draws a harmless warning from VASP's mixer (BRMIX).", "definitions": "A positive shift is to a higher binding energy. It's that between two peaks of one sample, with one Fermi level, in the limit of few defects. A defect that moves the Fermi level also moves all the peaks together, which isn't counted. A charged defect's own potential is counted, with no screening by free carriers or by a nearby defect of the other sign. The initial-state part is from the Kohn–Sham core level in the ground state, and the screening part is the rest, which is negative where the electrons screen the hole better than at the reference. The final state is the one that an SCF with a closed shell reached, and there are no satellites, widths or intensities. Few atoms lie beside a dilute defect, so a shift doesn't show that its peak could be seen. A small v is a vacancy.", "lab_check": "This method missed its lab check, whose mark was a mean miss of 25%. On 36 shifts of a host's atom with one or two known bonds changed, r²SCAN's mean miss was 0.63 eV, or 56% of the measured shifts' mean size (59% in HSE06 and 52% in PBEsol). Of the 34 that were measured at 0.3 eV or more, it gave 33 the right sign and 1 almost no shift, but it gave the smaller shift of Si–H in silicon the wrong sign. All are lines of O, C, Si, Ge or As, so no metal's line was checked, and none was measured at a lone defect in a bulk crystal. They are of the same bond at a surface, at an interface or in a film, where its strain, screening and charge differ. Our shift was too large in 13 of the 14 where our defect was charged (mostly O–H), and too small in 15 of the 22 where it was neutral. On 6 shifts between two forms of a guest, mostly in heavily doped or implanted samples, r²SCAN's mean miss was 2.55 eV (89%), with every sign right. Most of that miss is from two shifts in SiO₂ between forms of opposite charge, which it made about 2.5 times too large.", "known_error": "In our tests in r²SCAN, a cell about twice as large moved 35 shifts at 16 charged defects by a mean 0.02 eV (1.5% of their mean size) and at most 0.08, and 12 shifts at 6 neutral ones by a mean 0.04 eV (6%) and at most 0.15, at a deep defect in silicon. A cutoff of 600 eV with harder PAW files for the light elements moved 20 shifts by a mean 0.01 eV (0.7%). Like atoms' core levels in the perfect cells differ by up to 0.04 eV, and mostly by under 0.01, so a shift of under 0.1 eV means little. Searching 61 defects again, with three times the random moves, found a lower state at 7 of their 183 stable charges (4%).", "notes": ["With one k-point, atoms that should be alike beside a deep defect in silicon can differ in their places and shifts, and the most shifted of them is the one given. ", "This PAW file for As freezes the shallow 3d shell that holds the hole, which can put its shifts off, above all beside O or F. ", "In our tests on a few gas molecules, the frozen core of this PAW file for Si made Si 2p shifts about 10% larger than all-electron ΔSCF's in PySCF with bonds to F or Cl, and about 20% with bonds to O."], "lines": [{"line": "As 3d", "atom": "As1", "which": "the defect's own As", "neighbours_in_r²SCAN": "3 Si at 2.40 Å and 1 Ga at 2.49 Å", "against": "the line of As_Si(+1) in the same crystal", "shift_eV": {"r²SCAN": -0.68, "HSE06": -0.7, "PBEsol": -0.62}, "agreement_between_methods": "The three methods agree on the sign. They span 0.08 eV, or 12% of their mean size.", "parts_in_r²SCAN_eV": {"initial_state": -0.71, "screening": 0.03}, "alignment_and_images_included_in_r²SCAN_eV": -0.22, "reference_sites_in_r²SCAN": [{"neighbours": "4 Si at 2.42 Å"}]}, {"line": "Ga 2p", "atom": "Ga2", "which": "the defect's own Ga", "neighbours_in_r²SCAN": "3 Si at 2.38 Å and 1 As at 2.49 Å", "against": "the line of Ga_Si(-1) in the same crystal", "shift_eV": {"r²SCAN": 0.71, "HSE06": 0.72, "PBEsol": 0.65}, "agreement_between_methods": "The three methods agree on the sign. They span 0.07 eV, or 10% of their mean size.", "parts_in_r²SCAN_eV": {"initial_state": 0.62, "screening": 0.09}, "alignment_and_images_included_in_r²SCAN_eV": 0.22, "reference_sites_in_r²SCAN": [{"neighbours": "4 Si at 2.38 Å"}]}, {"line": "Si 2p", "atom": "Si6", "which": "the Si whose bonds the defect changes most, or one of several such, which is on or near a site of its own, 2.4 Å from the nearest part of the defect", "neighbours_in_r²SCAN": "3 Si at 2.35 to 2.36 Å and 1 As at 2.40 Å", "against": "the line of Si in the perfect crystal", "shift_eV": {"r²SCAN": 0.45, "HSE06": 0.46, "PBEsol": 0.4}, "agreement_between_methods": "The three methods agree on the sign. They span 0.06 eV, or 14% of their mean size.", "parts_in_r²SCAN_eV": {"initial_state": 0.48, "screening": -0.03}, "alignment_and_images_included_in_r²SCAN_eV": 0.0, "reference_sites_in_r²SCAN": [{"neighbours": "4 Si at 2.36 Å"}]}], "structure_in_r²SCAN": {"shape": "One As lies on a 4-fold site of Si, with 3 Si at 2.40 Å and 1 Ga at 2.49 Å. One Ga lies on a 4-fold site of Si, with 3 Si at 2.38 Å and 1 As at 2.49 Å. Those two atoms are 2.49 Å apart.", "largest_force_eV_per_Å": 0.02, "triplet_above_the_closed_shell_at_this_structure_and_k_point_eV": 1.07, "nearest_and_most_shifted_atoms": {"columns": "atom, x, y and z (Å from the defect's middle), and initial-state shift (eV; As 3d, Ga 2p and Si 2p) from its own site in the perfect crystal, or for one of the defect's own atoms from its reference", "rows": ["As1 -0.719 0.719 0.719 -0.71", "Ga2 0.719 -0.718 -0.719 +0.62", "Si3 2.044 -2.041 0.743 -0.37", "Si4 -0.743 -2.041 -2.043 -0.37", "Si5 2.043 0.745 -2.043 -0.36", "Si6 0.668 2.105 2.103 +0.48", "Si7 -2.103 2.105 -0.668 +0.48", "Si8 -2.105 -0.668 2.105 +0.47", "Si9 3.384 -0.642 -3.385 -0.09", "Si10 3.385 -3.385 -0.641 -0.09", "Si11 0.640 -3.385 -3.385 -0.09", "Si12 -0.689 -2.021 3.425 +0.07", "Si13 -3.425 -2.021 0.688 +0.07", "Si14 2.022 0.690 3.425 +0.07", "Si15 -3.425 0.690 -2.022 +0.07", "Si16 -0.688 3.427 -2.023 +0.07"]}, "references": {"As_Si(+1)": "One As lies on a 4-fold site of Si, with 4 Si at 2.42 Å.", "Ga_Si(-1)": "One Ga lies on a 4-fold site of Si, with 4 Si at 2.38 Å."}, "primitive_cell_Å": ["0.0000 2.7221 -2.7221", "-2.7221 -2.7221 0.0000", "0.0000 2.7221 2.7221"], "supercell_matrix": [[-3, -6, -3], [-3, 0, 3], [-3, 0, -3]], "nearest_image_Å": 16.3}, "run_times": ["r²SCAN relaxation in VASP, with core levels and a triplet's single point, 3 runs (216 atoms): 873 to 1,551 s each on 16 vCPUs (AMD EPYC).", "r²SCAN relaxation of the perfect cell in VASP, with core levels (216 atoms): 643 s on 16 vCPUs (AMD EPYC).", "r²SCAN single point in VASP, and its Bader charges in critic2 (216 atoms): 1,472 s on 16 vCPUs (AMD EPYC).", "r²SCAN single points without a core hole and with each, in VASP, from a semilocal warm-up, 4 runs (216 atoms): 589 to 1,331 s each on 16 vCPUs (AMD EPYC, Intel Xeon).", "HSE06 single point without a core hole, in VASP, from a semilocal warm-up, 4 runs (216 atoms): 1,165 to 1,750 s each on 16 vCPUs (AMD EPYC, Intel Xeon).", "HSE06 single point with a core hole, in VASP, from a semilocal warm-up, 6 runs (216 atoms): 1,105 to 2,173 s each on 16 vCPUs (AMD EPYC, Intel Xeon).", "PBEsol single points without a core hole and with each, in VASP, from a semilocal warm-up, 4 runs (216 atoms): 281 to 1,471 s each on 16 vCPUs (AMD EPYC, Intel Xeon).", "PBEsol single point without a core hole, in VASP, from a semilocal warm-up (216 atoms): 143 s on 16 vCPUs (Intel Xeon)."]}